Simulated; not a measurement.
{"material": "Ag(111) on C(110) (diamond structure)", "family": "metal films on covalent crystals", "design": {"metal": "Ag(111)", "substrate": "diamond(110)"}, "interface": "Ag(111) on C(110) (diamond structure)", "metal_structure": "fcc", "model": "A clean film on a clean face, at 0 K. It is strained to a common cell with at least six of its atoms to a layer, and never to a smaller one or a multiple of that, even where the two lattices match, so it usually meets the face at many different sites. The work of adhesion is the work to part them, or twice the metal's surface energy if that is less. The contact angle follows from it by the Young–Dupré equation.", "method": "r²SCAN+rVV10 with PAW at 450 eV, in the DFT code. The learned potential PET-MAD searched for the face's reconstruction and the film's placing, and DFT relaxed the lowest that it found, with the ceramic's lower half held and the film's outer layers rigid. There is no dipole correction. Each material's crystal and surface energy, and an insulator's band edges, were calculated once beforehand, and aren't among this design's timed runs.", "check_against_measurements": {"summary": "This method failed its check. The work of adhesion was compared with published wetting, mostly read at second hand. Nearly all is of liquid drops, whose works were divided by 0.78, the median ratio of the liquids' measured tensions to the calculated surface energies. On 27 pairs, changes were 0.65 J/m² off, where 0.45 was allowed and predicting none gives 0.61, and the values were 0.7 J/m² too high on average, perhaps because the measured faces were oxidised. Changes of metal on one crystal were 0.44 off, against 0.70, and changes of crystal 0.92, against 0.36. The angle was not scored, and the height and the barrier are unchecked. Only six of the listed crystals were compared, and no film of Sb, Bi or a compound.", "properties": {}}, "work_of_adhesion_J_per_m2": 1.98, "work_to_part_J_per_m2": 1.98, "work_to_part_before_sides_relax_J_per_m2": 2.39, "work_to_part_by_PET_MAD_J_per_m2": 1.49, "given_back_as_sides_relax_J_per_m2": {"film": 0.06, "ceramic": 0.34}, "contact_angle_degrees": 53, "metal_surface_energy_J_per_m2": 1.24, "ceramic_surface_energy_mean_of_both_faces_J_per_m2": 5.98, "first_layer_above_highest_ceramic_atom_angstrom": 2.09, "first_layer_to_nearest_ceramic_atom": {"Ag–C": {"least_angstrom": 2.3, "mean_angstrom": 2.32, "film_atoms": 10, "film_atoms_near_the_least": 10, "near_means_within_angstrom": 0.35}}, "in_the_top_angstrom_of_a_cell_of_the_bare_face": "4 C", "area_angstrom2": 71.6, "film_principal_strains": [0.0081, -0.0122], "angle_as_laid_between_film_shortest_in_plane_bond_and_face_shortest_repeat_degrees": 0.0, "k_mesh": [5, 2, 1], "electron_barrier_with_HSE06_edges_eV": 3.93, "ceramic_HSE06_gap_on_its_mesh_eV": 5.34, "barrier_range_over_the_middle_atoms_eV": 0.12, "barrier_definition": "The bulk's HSE06 conduction edge, lined up on the electrostatic potential at the slab's middle atoms, less the slab's r²SCAN+rVV10 Fermi level. The range is the span of those atoms' line-ups. That span is between single sites of a thin, relaxed slab, and isn't the mean's error. In 173 test designs the innermost atoms alone moved the mean by at most about 0.25 eV.", "bulk_HSE06_and_r2SCAN_edges_seconds_on_16_CPUs": 7, "structure_relaxed_by_PET_MAD": {"cell_angstrom": [[5.032, 0.0, 0.0], [0.0, 14.232, 0.0], [0.0, 0.0, 27.546]], "elements": ["C", "C", "C", "C", "C", "C", "C", "C", "C", "C", "C", "C", "C", "C", "C", "C", "C", "C", "C", "C", "C", "C", "C", "C", "C", "C", "C", "C", "C", "C", "C", "C", "C", "C", "C", "C", "C", "C", "C", "C", "C", "C", "C", "C", "C", "C", "C", "C", "C", "C", "C", "C", "C", "C", "C", "C", "C", "C", "C", "C", "C", "C", "C", "C", "C", "C", "C", "C", "C", "C", "C", "C", "C", "C", "C", "C", "C", "C", "C", "C", "C", "C", "C", "C", "C", "C", "C", "C", "C", "C", "C", "C", "C", "C", "C", "C", "C", "C", "C", "C", "C", "C", "C", "C", "C", "C", "C", "C", "C", "C", "C", "C", "Ag", "Ag", "Ag", "Ag", "Ag", "Ag", "Ag", "Ag", "Ag", "Ag", "Ag", "Ag", "Ag", "Ag", "Ag", "Ag", "Ag", "Ag", "Ag", "Ag", "Ag", "Ag", "Ag", "Ag", "Ag", "Ag", "Ag", "Ag", "Ag", "Ag", "Ag", "Ag", "Ag", "Ag", "Ag", "Ag", "Ag", "Ag", "Ag", "Ag"], "positions_angstrom": [[3.774, 2.775, 5.503], [3.774, 6.333, 5.503], [3.774, 9.891, 5.503], [3.774, 13.449, 5.503], [1.258, 2.775, 5.503], [1.258, 6.333, 5.503], [1.258, 9.891, 5.503], [1.258, 13.449, 5.503], [2.516, 14.127, 5.5], [2.516, 3.453, 5.5], [2.516, 7.011, 5.5], [2.516, 10.569, 5.5], [0.0, 14.127, 5.5], [0.0, 3.453, 5.5], [0.0, 7.011, 5.5], [0.0, 10.569, 5.5], [0.0, 0.923, 6.558], [0.0, 4.481, 6.558], [0.0, 8.039, 6.558], [0.0, 11.598, 6.558], [2.516, 0.923, 6.558], [2.516, 4.481, 6.558], [2.516, 8.039, 6.558], [2.516, 11.598, 6.558], [3.774, 1.745, 6.558], [3.774, 5.303, 6.558], [3.774, 8.861, 6.558], [3.774, 12.419, 6.558], [1.258, 1.745, 6.558], [1.258, 5.303, 6.558], [1.258, 8.861, 6.558], [1.258, 12.419, 6.558], [3.774, 2.672, 7.852], [3.774, 6.23, 7.852], [3.774, 9.788, 7.852], [3.774, 13.346, 7.852], [1.258, 2.672, 7.852], [1.258, 6.23, 7.852], [1.258, 9.788, 7.852], [1.258, 13.346, 7.852], [2.516, 14.229, 7.852], [2.516, 3.555, 7.852], [2.516, 7.113, 7.852], [2.516, 10.671, 7.852], [0.0, 14.229, 7.852], [0.0, 3.555, 7.852], [0.0, 7.113, 7.852], [0.0, 10.671, 7.852], [0.0, 0.89, 9.108], [0.0, 4.448, 9.108], [0.0, 8.006, 9.108], [0.0, 11.564, 9.108], [2.516, 0.89, 9.108], [2.516, 4.448, 9.108], [2.516, 8.006, 9.108], [2.516, 11.564, 9.108], [1.258, 1.779, 9.108], [1.258, 5.337, 9.108], [1.258, 8.895, 9.108], [1.258, 12.453, 9.108], [3.774, 1.779, 9.108], [3.774, 5.337, 9.108], [3.774, 8.895, 9.108], [3.774, 12.453, 9.108], [3.774, 2.671, 10.366], [3.774, 6.23, 10.369], [3.773, 9.788, 10.37], [3.773, 13.342, 10.37], [1.257, 2.672, 10.37], [1.257, 6.226, 10.37], [1.258, 9.787, 10.366], [1.258, 13.346, 10.369], [2.515, 14.23, 10.366], [2.516, 3.559, 10.369], [2.516, 7.113, 10.369], [2.515, 10.672, 10.369], [0.0, 14.23, 10.369], [-0.001, 3.556, 10.369], [-0.001, 7.114, 10.366], [0.001, 10.675, 10.369], [-0.003, 0.915, 11.649], [-0.004, 4.473, 11.656], [0.002, 8.028, 11.633], [0.002, 11.586, 11.649], [2.518, 0.912, 11.633], [2.518, 4.47, 11.649], [2.513, 8.031, 11.649], [2.512, 11.589, 11.656], [1.26, 1.755, 11.649], [1.256, 5.316, 11.649], [1.255, 8.874, 11.633], [1.26, 12.43, 11.655], [3.771, 1.758, 11.633], [3.776, 5.314, 11.655], [3.776, 8.871, 11.649], [3.772, 12.433, 11.649], [3.762, 2.715, 12.815], [3.775, 6.328, 12.782], [3.771, 9.876, 12.794], [3.766, 13.403, 12.827], [1.255, 2.759, 12.794], [1.25, 6.287, 12.827], [1.246, 9.831, 12.815], [1.259, 13.445, 12.782], [2.528, 14.187, 12.82], [2.525, 3.498, 12.829], [2.52, 7.028, 12.797], [2.514, 10.575, 12.785], [0.004, 14.144, 12.797], [-0.002, 3.458, 12.785], [0.012, 7.071, 12.82], [0.009, 10.615, 12.829], [8.183, 1.344, 14.726], [5.665, -0.039, 15.031], [8.17, 4.249, 14.924], [5.668, 2.752, 15.032], [8.181, 7.077, 15.031], [5.718, 5.563, 14.927], [8.184, 9.868, 15.032], [5.667, 8.46, 14.726], [8.234, 12.679, 14.927], [5.654, 11.366, 14.924], [4.807, 1.366, 17.322], [7.359, -0.049, 17.274], [4.818, 4.228, 17.3], [7.359, 2.772, 17.294], [4.843, 7.067, 17.274], [7.345, 5.621, 17.337], [4.843, 9.888, 17.294], [7.323, 8.482, 17.322], [4.829, 12.737, 17.337], [7.334, 11.344, 17.3], [6.487, 1.367, 19.693], [3.971, -0.057, 19.693], [6.487, 4.213, 19.693], [3.971, 2.79, 19.693], [6.487, 7.06, 19.693], [3.971, 5.636, 19.693], [6.487, 9.906, 19.693], [3.971, 8.483, 19.693], [6.487, 12.752, 19.693], [3.971, 11.329, 19.693], [8.164, 1.367, 22.046], [5.648, -0.057, 22.046], [8.164, 4.213, 22.046], [5.648, 2.79, 22.046], [8.164, 7.06, 22.046], [5.648, 5.636, 22.046], [8.164, 9.906, 22.046], [5.648, 8.483, 22.046], [8.164, 12.752, 22.046], [5.648, 11.329, 22.046]]}, "structure_relaxed_by_DFT": {"cell_angstrom": [[5.032, 0.0, 0.0], [0.0, 14.232, 0.0], [0.0, 0.0, 27.546]], "elements": ["C", "C", "C", "C", "C", "C", "C", "C", "C", "C", "C", "C", "C", "C", "C", "C", "C", "C", "C", "C", "C", "C", "C", "C", "C", "C", "C", "C", "C", "C", "C", "C", "C", "C", "C", "C", "C", "C", "C", "C", "C", "C", "C", "C", "C", "C", "C", "C", "C", "C", "C", "C", "C", "C", "C", "C", "C", "C", "C", "C", "C", "C", "C", "C", "C", "C", "C", "C", "C", "C", "C", "C", "C", "C", "C", "C", "C", "C", "C", "C", "C", "C", "C", "C", "C", "C", "C", "C", "C", "C", "C", "C", "C", "C", "C", "C", "C", "C", "C", "C", "C", "C", "C", "C", "C", "C", "C", "C", "C", "C", "C", "C", "Ag", "Ag", "Ag", "Ag", "Ag", "Ag", "Ag", "Ag", "Ag", "Ag", "Ag", "Ag", "Ag", "Ag", "Ag", "Ag", "Ag", "Ag", "Ag", "Ag", "Ag", "Ag", "Ag", "Ag", "Ag", "Ag", "Ag", "Ag", "Ag", "Ag", "Ag", "Ag", "Ag", "Ag", "Ag", "Ag", "Ag", "Ag", "Ag", "Ag"], "positions_angstrom": [[3.774, 2.775, 5.503], [3.774, 6.333, 5.503], [3.774, 9.891, 5.503], [3.774, 13.449, 5.503], [1.258, 2.775, 5.503], [1.258, 6.333, 5.503], [1.258, 9.891, 5.503], [1.258, 13.449, 5.503], [2.516, 14.127, 5.5], [2.516, 3.453, 5.5], [2.516, 7.011, 5.5], [2.516, 10.569, 5.5], [0.0, 14.127, 5.5], [0.0, 3.453, 5.5], [0.0, 7.011, 5.5], [0.0, 10.569, 5.5], [0.0, 0.923, 6.558], [0.0, 4.481, 6.558], [0.0, 8.039, 6.558], [0.0, 11.598, 6.558], [2.516, 0.923, 6.558], [2.516, 4.481, 6.558], [2.516, 8.039, 6.558], [2.516, 11.598, 6.558], [3.774, 1.745, 6.558], [3.774, 5.303, 6.558], [3.774, 8.861, 6.558], [3.774, 12.419, 6.558], [1.258, 1.745, 6.558], [1.258, 5.303, 6.558], [1.258, 8.861, 6.558], [1.258, 12.419, 6.558], [3.774, 2.672, 7.852], [3.774, 6.23, 7.852], [3.774, 9.788, 7.852], [3.774, 13.346, 7.852], [1.258, 2.672, 7.852], [1.258, 6.23, 7.852], [1.258, 9.788, 7.852], [1.258, 13.346, 7.852], [2.516, 14.229, 7.852], [2.516, 3.555, 7.852], [2.516, 7.113, 7.852], [2.516, 10.671, 7.852], [0.0, 14.229, 7.852], [0.0, 3.555, 7.852], [0.0, 7.113, 7.852], [0.0, 10.671, 7.852], [0.0, 0.89, 9.108], [0.0, 4.448, 9.108], [0.0, 8.006, 9.108], [0.0, 11.564, 9.108], [2.516, 0.89, 9.108], [2.516, 4.448, 9.108], [2.516, 8.006, 9.108], [2.516, 11.564, 9.108], [1.258, 1.779, 9.108], [1.258, 5.337, 9.108], [1.258, 8.895, 9.108], [1.258, 12.453, 9.108], [3.774, 1.779, 9.108], [3.774, 5.337, 9.108], [3.774, 8.895, 9.108], [3.774, 12.453, 9.108], [3.776, 2.671, 10.365], [3.775, 6.23, 10.368], [3.774, 9.789, 10.37], [3.774, 13.344, 10.368], [1.258, 2.673, 10.369], [1.258, 6.228, 10.368], [1.26, 9.787, 10.365], [1.259, 13.346, 10.368], [2.516, 14.229, 10.365], [2.518, 3.557, 10.367], [2.518, 7.112, 10.369], [2.517, 10.671, 10.369], [0.002, 14.228, 10.369], [0.001, 3.555, 10.368], [-0.0, 7.113, 10.365], [0.002, 10.673, 10.367], [0.002, 0.911, 11.642], [-0.0, 4.469, 11.647], [0.003, 8.026, 11.624], [0.005, 11.585, 11.637], [2.519, 0.91, 11.624], [2.52, 4.469, 11.637], [2.518, 8.028, 11.642], [2.516, 11.585, 11.647], [1.259, 1.757, 11.643], [1.257, 5.316, 11.638], [1.258, 8.874, 11.623], [1.262, 12.432, 11.646], [3.774, 1.758, 11.623], [3.778, 5.316, 11.646], [3.775, 8.873, 11.643], [3.773, 12.432, 11.638], [3.761, 2.711, 12.798], [3.777, 6.309, 12.788], [3.772, 9.866, 12.788], [3.771, 13.405, 12.793], [1.256, 2.749, 12.788], [1.255, 6.288, 12.793], [1.245, 9.827, 12.798], [1.261, 13.425, 12.788], [2.533, 14.187, 12.799], [2.524, 3.496, 12.794], [2.523, 7.038, 12.79], [2.518, 10.592, 12.789], [0.007, 14.154, 12.79], [0.002, 3.475, 12.789], [0.017, 7.071, 12.799], [0.008, 10.613, 12.794], [8.184, 1.348, 14.674], [5.662, -0.016, 15.004], [8.193, 4.288, 14.869], [5.676, 2.74, 15.005], [8.178, 7.1, 15.004], [5.694, 5.539, 14.884], [8.192, 9.856, 15.005], [5.668, 8.464, 14.674], [8.21, 12.655, 14.884], [5.677, 11.405, 14.869], [4.814, 1.365, 17.271], [7.368, -0.054, 17.214], [4.825, 4.221, 17.25], [7.373, 2.769, 17.225], [4.852, 7.062, 17.214], [7.35, 5.618, 17.272], [4.857, 9.885, 17.225], [7.33, 8.481, 17.271], [4.834, 12.734, 17.272], [7.341, 11.338, 17.25], [6.479, 1.361, 19.602], [3.963, -0.062, 19.602], [6.479, 4.208, 19.602], [3.963, 2.785, 19.602], [6.479, 7.054, 19.602], [3.963, 5.631, 19.602], [6.479, 9.901, 19.602], [3.963, 8.478, 19.602], [6.479, 12.747, 19.602], [3.963, 11.324, 19.602], [8.156, 1.361, 21.955], [5.64, -0.062, 21.955], [8.156, 4.208, 21.955], [5.64, 2.785, 21.955], [8.156, 7.054, 21.955], [5.64, 5.631, 21.955], [8.156, 9.901, 21.955], [5.64, 8.478, 21.955], [8.156, 12.747, 21.955], [5.64, 11.324, 21.955]]}, "run_times": ["search of a film's placings with PET-MAD (152 atoms): 98 s on 16 vCPUs (AMD EPYC).", "r²SCAN+rVV10 relaxation of a slab, 5 runs (40 to 152 atoms): 52 to 359 s each on 16 vCPUs (AMD EPYC, Intel Xeon).", "r²SCAN+rVV10 levels of a slab (152 atoms): 89 s on 16 vCPUs (AMD EPYC)."]}